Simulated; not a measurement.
{"formula": "Ac2ReO6", "space_group": "P2_1/c", "property": "magnetic ordering temperature, exchange couplings and magnons", "method": {"name": "r²SCAN fit to collinear orders' energies, with a classical Monte Carlo", "program": "The DFT code and UppASD 6.0.2", "known_error": "On insulators in our tests, it came within a quarter of the measured ordering temperature for 8 of 17, and was mostly too high."}, "notes": ["These values belong to the calculated collinear order, which may well not be the real one, and another order would have others.", "The couplings are from the energies of collinear orders, with the relaxed crystal held. 18 runs were made, in cells of up to 36 atoms. The k-meshes have 36 to 60 points.", "The magnons are from linear spin-wave theory without anisotropy.", "The Curie–Weiss temperature is much rougher than an ordering temperature, and can have the wrong sign where couplings compete.", "A coupling's neighbours are the number of such pairs that an atom of its first site has, on average.", "With the same couplings, quantum spins S would have mean-field and Curie–Weiss temperatures (S + 1)/S times as large as these classical ones.", "The values leave out spin–orbit coupling.", "The remaining notes are on the crystal's structure and ground state.", "The magnetic orders were compared without spin–orbit coupling, which is strong on Re, and can change which is lowest.", "r²SCAN can choose the wrong magnetic order, or give one to a crystal that really has none."], "caution": "Some of these results are doubtful; see the notes after them.", "values": {"neel_temperature_K": 18, "mean_field_temperature_K": 26, "curie_weiss_temperature_K": 21, "model_keeps_the_order": true, "magnon_bandwidth_meV": 21, "fastest_magnon_speed_km_per_s": 2.8, "slowest_magnon_speed_km_per_s": 0.79, "mean_spins_with_what_they_induce_μB": {"Re": 1.0}, "chief_couplings": [{"pair": "Re–Re", "distance_Å": 5.65, "neighbours": 4, "spins": "opposed", "J_meV": -0.33}, {"pair": "Re–Re", "distance_Å": 5.68, "neighbours": 2, "spins": "opposed", "J_meV": 0.33}, {"pair": "Re–Re", "distance_Å": 6.05, "neighbours": 4, "spins": "parallel", "J_meV": 1.21}, {"pair": "Re–Re", "distance_Å": 6.45, "neighbours": 2, "spins": "parallel", "J_meV": 0.64}]}, "structure": {"cell": {"a": 5.68, "b": 6.449, "c": 9.288, "beta": 121.58}, "sites": [["Ac", "4e", 0.2816, 0.0897, 0.7501], ["Re", "2a", 0, 0, 0], ["O", "4e", 0.1116, 0.048, 0.2331], ["O", "4e", 0.1901, 0.7458, 0.0629], ["O", "4e", 0.3362, 0.1428, 0.0462]], "relaxed_in": "r²SCAN", "starting_structure": "a calculated one from the Open Quantum Materials Database"}, "ground_state": {"method": "r²SCAN", "program": "dft", "energy_above_hull_meV_per_atom": 67, "magnetic_order": "antiferromagnetic", "kind_of_order_is_decided_in_this_method": false}, "notes_on_the_results": {"notes": ["They are fitted to E = −Σ J e·e over pairs of unit vectors, so a positive J favours parallel spins. There are 7 couplings, out to 9.3 Å, which take in those of longer bonds. Of the couplings, 3 are too small to tell from none, and taken as none. The fit has no separate term for one bond within that reach, at 8.59 Å, so its coupling is either missing or taken in by others. The fit misses the energies by 0.06 meV per spin, where those energies span 6.2 meV per spin.", "All of one atom's couplings add up to: Re +6.79 meV. In such a sum each counts as positive where it favours this order. In the model, parallel spins lie 0.68 meV per spin above this order, with the structure held.", "In the model this order is stable against every small turn, so no spiral, canting or other order lies lower.", "The remaining notes are on the crystal's structure and ground state.", "The magnetic order is undecided, since the lowest states are too close to rank with confidence.", "The gap depends on the order: in r²SCAN and on the same k-points, another state, with a net moment of 1.0 μB per formula unit, has a gap that is 0.18 eV narrower.", "Without a U, the gap in r²SCAN of a compound with moments on an open d shell can be several times too narrow."]}, "run_times": {"this_property": ["r²SCAN single point, 18 runs (spin-polarised): from 19 s (18 atoms, 60 k-points) to 3.4 min (36 atoms, 40 k-points) on 16 vCPUs (Intel Xeon), summing to 23 min.", "UppASD, classical Heisenberg Monte Carlo temperature scan with the model's ground state and spin waves (4 spins and 24 couplings per cell, supercells of some thousands of spins): 18 s on 16 vCPUs (Intel Xeon).", "Together these used 6.3 vCPU-hours."]}}